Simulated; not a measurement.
{"formula": "GeSe", "space_group": "Imm2", "property": "relaxed structure and formation energy", "method": {"name": "r²SCAN+rVV10", "program": "dft"}, "notes": ["A learned potential took the relaxation's first steps, and DFT finished it. No distortion of lower symmetry was looked for, except any that an order of spins or orbitals brings, so the crystal may be unstable against one.", "The hull is built from a list of measured and predicted phases of these elements, in the same method. Most of those were relaxed by a learned potential and then loosely by DFT, which in a few left the potential's cell as it was.", "A label such as Ge1 counts that element's sites, in the structure's order.", "The formation energy is relative to diamond Ge and trigonal Se."], "caution": "Some of these results are doubtful; see the notes after them.", "values": {"formation_energy_eV_per_atom": -0.137, "energy_above_hull_meV_per_atom": 105, "cohesive_energy_eV_per_atom": 3.52, "band_gap_eV": 0.67, "gap_is_direct": false, "least_direct_gap_eV": 1.22, "density_g_per_cm3": 4.96, "volume_Å3_per_atom": 25.36, "magnetic_order": "none", "dimensions_of_bonding": 3, "is_polar": true, "nearest_neighbours_Å": {"Ge–Se": 2.53}, "neighbours": {"Ge1": "4 Se (2 at 2.53 and 2 at 2.87 Å, the nearest two 95° apart) [GeSe₄, all to one side, with angles of 85, 95 and 166°]", "Ge2": "6 Se (3 at 2.56 to 2.58 and 3 at 3.28 to 3.31 Å) [GeSe₃ trigonal pyramid]", "Se1": "6 Ge (2 at 2.53 and 4 at 3.28 Å, the nearest two 95° apart)", "Se2": "4 Ge (1 at 2.56, 2 at 2.58 and 1 at 2.87 Å)"}, "shortest_distances_of_other_pairs_Å": {"Ge–Ge": 3.72}, "lowest_mixture_of_other_formulas": [{"formula": "GeSe2", "space_group": "I-42d", "share_of_atoms": 0.75, "formation_energy_eV_per_atom": -0.301, "structure_is_from": "the Materials Project"}, {"formula": "Ge", "share_of_atoms": 0.25}], "energy_above_that_mixture_meV_per_atom": 88}, "measured": ["Measured on GeSe (orthorhombic, Pnma): band gap 1.1 eV (indirect).", "Measured on GeSe (orthorhombic): band gap 1.2 eV (approximate value).", "Measured on GeSe (Pnma): band gap 1.0 eV (single crystal, optical absorption).", "Measured on GeSe (Pnma): cohesive energy 642 kJ/mol (heats of formation).", "Measured on GeSe (Pnma): cohesive energy 642 kJ/mol, or 3.33 eV per atom (heats of formation).", "Measured on GeSe (Pnma): density 5.6 g/cm³.", "Measured on GeSe (orthorhombic, Pnma): density 5.52 g/cm³.", "Measured on GeSe (Pnma): formation enthalpy -50.3 kJ/mol (298.15 K, fluorine combustion calorimetry).", "Measured on GeSe (Pnma): formation enthalpy -50.3 kJ/mol, or -0.261 eV/atom (298.15 K, fluorine combustion calorimetry).", "Measured on GeSe (orthorhombic layered, Pnma): smallest direct gap 1.21 eV (300 K, photoreflectance).", "Measured on GeSe (Pnma): smallest direct gap 1.15 eV (single crystal, room-temperature absorption).", "Measured on GeSe (Pnma): volume 22.57 Å³/atom (diffraction).", "Measured on GeSe (Pnma): volume 22.91 Å³/atom (diffraction)."], "structure": {"cell": {"a": 3.716, "b": 14.071, "c": 5.819}, "sites": [["Ge", "2a", 0, 0, 0], ["Ge", "4d", 0, 0.1738, 0.4941], ["Se", "2b", 0, 0.5, 0.7948], ["Se", "4d", 0, 0.2023, 0.0591]], "relaxed_in": "r²SCAN+rVV10", "before_relaxation": {"source": "a calculated one from the Alexandria database", "space_group": "Imm2", "cell": {"a": 3.795, "b": 14.218, "c": 5.906}, "sites": [["Ge", "2a", 0, 0, 0], ["Ge", "4d", 0, 0.1743, 0.4748], ["Se", "2b", 0, 0.5, 0.7946], ["Se", "4d", 0, 0.2019, 0.0403]]}}, "notes_on_the_results": {"notes": ["With a gap as narrow as this crystal's, r²SCAN+rVV10 can put the wrong valley lowest, as it does in Ge.", "Through its 4 Se, Ge1 shares faces with 2 Ge, and corners with 12 Ge (Ge–Se–Ge 76 to 131°). Through its 6 Se, Ge2 shares a face with 1 Ge, edges with 7 Ge, and corners with 9 Ge (Ge–Se–Ge 76 to 164°).", "The crystal lies 105 meV per atom above another structure of this formula, one from Alexandria in space group R-3m, whose strongest bonds, judged by their lengths, form layers. That structure has a formation energy of −0.242 eV per atom and 23.9 Å³ per atom, and is listed with 4 atoms in its primitive cell. On its own mesh of k-points, that structure's gap is 0.1 eV in r²SCAN+rVV10 (a full calculation, which looks between those k-points, may find it up to 1 eV narrower, or closed).", "Another structure of this formula, a measured one (COD 1528768) in space group Pnma, whose strongest bonds, judged by their lengths, form layers, lies 76 meV per atom below the crystal.", "No moments survive from a start with parallel spins.", "The band gap is indirect, from a point near k = (0, 0.54, 0.36) to the zone-boundary point k = (0.5, 0.5, 0). The least direct gap lies at a point near k = (0, 0.54, 0.33). Here k is in the reciprocal axes of the conventional cell.", "At its size, the gap in r²SCAN+rVV10 is typically 20 to 40% too narrow, by our tests, and can be under half the real one."], "on_the_method": {"known_error": "On compounds with a large volume per atom in our tests, it missed measured formation enthalpies by 0.06 eV per atom and volumes by 1.7% on average. Its competing phases and elements may have used any of our builds. Put on one zero, their energies agreed within 0.13 meV per atom in nine of ten, but about one magnetic run in fifty ended in another state."}}, "run_times": {"relaxation_and_ground_state": ["The learned potential PET-MAD, first guess at the structure, which DFT may not use (6 atoms): 11 s on 4 vCPUs (Intel Xeon).", "r²SCAN+rVV10 single point (6 atoms, 60 k-points, spin-polarised): 20 s on 4 vCPUs (Intel Xeon).", "r²SCAN+rVV10 relaxation, 2 runs (6 atoms): 33 s (60 k-points, 9 steps) and 38 s (135 k-points, 6 steps) on 4 vCPUs (Intel Xeon).", "r²SCAN+rVV10 relaxation (6 atoms, 320 k-points, 6 steps): 17 s on 16 vCPUs (Intel Xeon).", "r²SCAN+rVV10 single point with band energies (6 atoms, 200 k-points, bands at 142 k-points): 11 s on 16 vCPUs (Intel Xeon).", "r²SCAN+rVV10 single point with band energies, 3 runs (6 atoms, 200 k-points): from 15 s (bands at 16 k-points) to 21 s (bands at 10 k-points) on 4 vCPUs (Intel Xeon), summing to 57 s.", "Together these used 18 vCPU-minutes."]}}